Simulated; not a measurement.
{"fragment": "AlH2", "formula": "AlH2", "face": "Al₃Sc(111)", "about": "Part of a network of reactions for the thermal atomic layer deposition of Al3Sc on itself. The slab was cut from the crystal at rev-vdW-DF2's lattice (a = 4.094 Å), and is 7.3 Å thick, with its lowest 50% of atoms held and Al and Sc outermost. In rev-vdW-DF2 it had the lowest surface energy of 9 endings of 5 low-index faces that aren't polar, each in its smallest cell, at chemical potentials midway between those of the film's equilibria with its two neighbouring solids. In rev-vdW-DF2's tests of this slab with Cl, CO and an adatom, a finer k-mesh than the energies' moved an energy of adsorption by up to 0.03 eV (2.3%), a wider cell (where the site was the same) by 0.04 eV (2.8%), and more held layers by 0.11 eV (7.6%), where the percentages are of those energies' mean size.", "method": "Plane-wave PAW DFT. rev-vdW-DF2 made the structures and vibrations, from starts that learned potentials proposed, and r²SCAN+rVV10, optB88-vdW and RPBE are single points on those structures. optB88-vdW is close kin to rev-vdW-DF2, so their agreement shows little, and RPBE has no dispersion, so it binds large fragments too weakly. A star marks what is adsorbed. Each fragment is alone in its cell on a clean face, where a film that grows is crowded and rough. Energies are electronic, with no zero-point energy unless they say so. The slab is Al48Sc16, with its lowest 32 atoms held, in a cell of 1.16 nm² by 25 Å, with a dipole correction. Its k-mesh is 2×2 shifted for structures and 3×3 shifted for energies, which are extrapolated from a Gaussian smearing of 0.2 eV. Each energy had a search for lower electronic states. rev-vdW-DF2's also tested for a magnet, and the other methods have spin only where it found one. Free molecules and solids were relaxed in rev-vdW-DF2 too, in cells and meshes of their own, and each method has one cutoff for them and the slab. Atoms count as bonded within 1.22 times the sum of their covalent radii plus 0.1 Å, and hollows of different stacking aren't told apart. Wavenumbers are with the slab held still, so by the reduced mass the stretch of a bond to one of its atoms is too low, by up to about half where that atom is much the lighter.", "search": "The learned potential PET-MAD relaxed 32 starts, which were made by docking it at random sites. It then tried 16 changes to the lowest. Another learned potential relaxed 96 more starts. DFT relaxed 4 of the proposed structures.", "known_errors": ["Against 9 binding energies of H, O and small molecules on Ru, Rh and Ir, derived from measurements, the mean absolute error was 0.33 eV (29% of the mean size) in rev-vdW-DF2, 0.49 (43%) in r²SCAN+rVV10, 0.33 (29%) in optB88-vdW and 0.29 (25%) in RPBE. In rev-vdW-DF2, all of them were too strong. RPBE's error is mostly that of NH₃ and two alkanes, which it binds too weakly or not at all. In rev-vdW-DF2, 7 differences between them of over 0.2 eV (0.61 on average) were 25% off, and 100% had the right sign. So rev-vdW-DF2 missed our pass mark (0.2 eV and 25%, with differences under 50% off and 85% right in sign). Trends between faces are barely tested. No measured case had a halogen, a precursor or a large ligand, or was on Mo or a compound.", "In all 26 whole reactions that were checked against tabulated enthalpies (of metal halides, carbonyls and RuO₄), all four methods put the way from the gaseous precursor to the film too far uphill, by a mean 1.6 to 1.9 eV a molecule (47% to 57% of the mean size). Their spread doesn't show this error, and how it's shared among the steps is unknown.", "A random 75 early fragments were searched again, about three times as hard and from another seed. In rev-vdW-DF2 that found a state over 0.1 eV lower (3% of a mean formation energy) in 6 of them, by at most 0.8 eV. The larger ones among them had had about 50 to 65 starts on PET-MAD, where later ones have 112."], "first_starts_that_became_something_else_on_PET-MAD": {"Al* + 2 H*": 3, "AlH* + H*": 2}, "formation_energy_eV": {"reaction": "Al(solid) + H2(g) → AlH2*", "rev-vdW-DF2": -0.49, "r²SCAN+rVV10": -0.47, "optB88-vdW": -0.6, "RPBE": -0.22, "range": "0.38 eV, 85% of their mean size (0.13 eV without RPBE)", "signs": "agree"}, "in_rev-vdW-DF2": {"bonded": "Al to 2 Al and 1 Sc; H to 1 Sc", "bonds_to_the_slab_Å": {"Al1–Al(s)": [2.7, 2.7], "Al1–Sc(s)": [2.71], "H2–Sc(s)": [2.03]}, "own_bonds_Å": {"Al1–H2": 1.68, "Al1–H3": 1.59}, "bader_charge_e": -0.22, "bader_charges_e": {"Al1": 1.24, "H2": -0.76, "H3": -0.7}, "work_function_eV": {"clean": 4.43, "with_it": 4.6}, "d_band_centre_of_the_bonded_atoms_when_clean_eV": 1.95, "largest_move_of_a_slab_atom_Å": 0.11, "wavenumbers_cm-1": "120 144 269 378 445 455 1091 1479 1885", "poses_and_their_eV_above_it_on_the_structures_mesh": [["Al to 2 Al and 1 Sc; H to 1 Sc", 0.0], ["Al to 2 Al and 1 Sc; H to 1 Sc", 0.05], ["Al to 3 Al; H to 1 Al and 1 Sc", 0.47]], "structure_Å": "Al1 0.00 0.00 2.01; H2 1.46 0.82 1.88; H3 -0.57 -0.33 3.45; Sc(s) 1.43 0.81 -0.15; Al(s) -1.51 0.88 -0.05; Al(s) 0.03 -1.77 -0.03"}, "doubts": ["Some of these results are doubtful; see the notes after them."], "notes_on_the_results": {"doubts": ["In DFT 1 of its 4 starts didn't stay whole, and the lowest of those became AlH* + H*, so this minimum may be a high and short-lived one, whose energy is no guide to how strongly the face binds it."]}, "run_times": ["a search for a fragment's poses with the learned potential PET-MAD (67 atoms): 127 s on 16 vCPUs (AMD EPYC).", "relaxations with a learned potential, and not DFT (67 atoms): 14 s on one shared H100.", "rev-vdW-DF2 relaxation of a slab, 5 runs (64 to 67 atoms): 17 to 90 s each on 16 vCPUs (AMD EPYC).", "rev-vdW-DF2 single point on a slab, with a search for lower electronic states, 3 runs (64 to 67 atoms): 14 to 291 s each on 16 vCPUs (AMD EPYC).", "r²SCAN+rVV10 single point on a slab, with a search for lower electronic states, 2 runs (64 to 67 atoms): 59 to 104 s each on 16 vCPUs (AMD EPYC).", "optB88-vdW single point on a slab, with a search for lower electronic states, 2 runs (64 to 67 atoms): 23 to 33 s each on 16 vCPUs (AMD EPYC, Intel Xeon).", "RPBE single point on a slab, with a search for lower electronic states, 2 runs (64 to 67 atoms): 12 to 24 s each on 16 vCPUs (AMD EPYC).", "rev-vdW-DF2 force constants of an adsorbate by finite differences in the DFT code (67 atoms): 194 s on 16 vCPUs (AMD EPYC)."]}